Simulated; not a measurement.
{"formula": "Hf2ON2", "space_group": "P1", "property": "band gap", "method": {"name": "HSE06, without phonons or spin–orbit coupling, but for the values that name the coupling", "program": "dft", "known_error": "In our tests on 150 semiconductors to which it gave 1 to 4 eV, HSE06 missed the measured gap by 0.3 eV on average, and was up to about 1 eV too narrow in ionic ones."}, "notes": ["HSE06's band edges were sought on its k-mesh, at points where the ground state's bands lie at or near their edges, and where its own levels pointed to a narrower gap. So a place that symmetry doesn't fix is usually taken from those bands, and is only rough.", "The change that spin–orbit coupling makes to the gap is from HSE06 made self-consistent with it.", "Coordinates of k are in the reciprocal axes of the conventional cell."], "values": {"band_gap_eV": 3.08, "gap_type": "indirect", "valence_top_at": "near k = (−0.4, 0.33, 0.4)", "conduction_bottom_at": "Γ", "least_direct_gap_eV": 3.27, "least_direct_gap_at": "near k = (−0.05, 0.07, 0.06)", "band_gap_with_spin_orbit_eV": 3.07, "least_direct_gap_with_spin_orbit_eV": 3.25}, "structure": {"cell": {"a": 8.682, "b": 8.698, "c": 8.708, "alpha": 109.31, "beta": 109.46, "gamma": 109.4}, "sites": [["Hf", "1a", 0, 0, 0], ["Hf", "1a", 0.0009, 0.4946, 0.5058], ["Hf", "1a", 0.0414, 0.2893, 0.8243], ["Hf", "1a", 0.2153, 0.2554, 0.547], ["Hf", "1a", 0.2511, 0.046, 0.7928], ["Hf", "1a", 0.2645, 0.5433, 0.2958], ["Hf", "1a", 0.2831, 0.8254, 0.0491], ["Hf", "1a", 0.4671, 0.7844, 0.7496], ["Hf", "1a", 0.4935, 0.0641, 0.5754], ["Hf", "1a", 0.5007, 0.5711, 0.0822], ["Hf", "1a", 0.5311, 0.2798, 0.3179], ["Hf", "1a", 0.7155, 0.7561, 0.5416], ["Hf", "1a", 0.7454, 0.0401, 0.3], ["Hf", "1a", 0.7558, 0.5509, 0.809], ["Hf", "1a", 0.7722, 0.3156, 0.0387], ["Hf", "1a", 0.9647, 0.7889, 0.2588], ["O", "1a", 0.0047, 0.2644, 0.066], ["O", "1a", 0.0236, 0.5842, 0.3046], ["O", "1a", 0.1999, 0.7597, 0.7573], ["O", "1a", 0.4829, 0.3134, 0.5556], ["O", "1a", 0.5203, 0.8018, 0.0179], ["O", "1a", 0.7843, 0.2989, 0.779], ["O", "1a", 0.8018, 0.5505, 0.5723], ["O", "1a", 0.987, 0.0521, 0.2545], ["N", "1a", 0.0209, 0.7668, 0.0309], ["N", "1a", 0.2155, 0.9907, 0.5145], ["N", "1a", 0.2372, 0.5702, 0.0535], ["N", "1a", 0.2582, 0.5014, 0.5278], ["N", "1a", 0.2843, 0.0831, 0.0632], ["N", "1a", 0.2979, 0.3109, 0.8235], ["N", "1a", 0.4799, 0.4922, 0.2841], ["N", "1a", 0.4878, 0.8088, 0.5165], ["N", "1a", 0.5107, 0.0244, 0.3263], ["N", "1a", 0.5233, 0.0683, 0.8374], ["N", "1a", 0.7037, 0.5202, 0.0173], ["N", "1a", 0.7121, 0.7712, 0.8035], ["N", "1a", 0.7422, 0.271, 0.2511], ["N", "1a", 0.7628, 0.8131, 0.3352], ["N", "1a", 0.9743, 0.2731, 0.5635], ["N", "1a", 0.9774, 0.0066, 0.7496]], "relaxed_in": "r²SCAN", "starting_structure": "a calculated one from the Materials Project"}, "ground_state": {"method": "r²SCAN", "program": "dft", "energy_above_hull_meV_per_atom": 0, "band_gap_eV": 2.35, "band_gap_with_spin_orbit_eV": 2.34, "magnetic_order": "none"}, "run_times": {"this_property": ["HSE06 single point with band energies (40 atoms, 3×3×3 k-mesh, bands at 9 k-points): 2.7 min on 32 vCPUs (AMD EPYC).", "HSE06 single point with band energies (40 atoms, 8 k-points, bands at 2 k-points): 77 s on 16 vCPUs (AMD EPYC).", "HSE06+SOC single point with band energies (40 atoms, 8 k-points, bands at 2 k-points): 34 min on 8 vCPUs (AMD EPYC).", "Together these used 6.3 vCPU-hours."]}}